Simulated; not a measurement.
{"formula": "CsTiPS5", "space_group": "P-1", "property": "effective masses", "method": {"name": "r²SCAN+rVV10 without spin–orbit coupling or phonons, as the bare bands' conductivity masses, averaged over each edge's carriers at 300 K", "program": "The DFT code and BoltzTraP2 26.3.1"}, "notes": ["A carrier's mass is the harmonic mean over directions.", "The distance to the next band is the least at one k-point, among the states within 0.1 eV of the edge.", "Values are capped at 50 mₑ. A heavier mass is only rough, and the interpolation's noise can make it far too light.", "Coordinates of k are in the reciprocal axes of the conventional cell.", "The remaining notes are on the crystal's structure and ground state.", "The gap in r²SCAN+rVV10 is typically 20 to 30% too narrow, by our tests."], "caution": "Some of these results are doubtful; see the notes after them.", "values": {"electron_mass_mₑ": 3.2, "electron_masses_by_direction_mₑ": {"along b": 1.1, "at 11° from [10−1]": "over 50", "at 16° from [101]": "over 50"}, "electron_density_of_states_mass_mₑ": 6.2, "effective_density_of_conduction_states_at_300_K_per_cm3": 3.9e+20, "conduction_bottom_at": "zone-boundary point k = (0, 0, 0.5)", "distance_to_the_next_conduction_band_eV": 0.39, "hole_mass_mₑ": 2.9, "hole_masses_by_direction_mₑ": {"at 18° from a": 2.3, "at 17° from the normal to the ac plane": 2.8, "at 22° from [1−11]": 4.6}, "hole_density_of_states_mass_mₑ": 3.0, "effective_density_of_valence_states_at_300_K_per_cm3": 1.3e+20, "valence_top_at": "zone-boundary point k = (0, 0.5, −0.5)", "distance_to_the_next_valence_band_eV": 0.06}, "structure": {"cell": {"a": 6.758, "b": 7.177, "c": 9.089, "alpha": 104.28, "beta": 99.49, "gamma": 92.64}, "sites": [["Cs", "2i", 0.2368, 0.1782, 0.4969], ["Ti", "2i", 0.0003, 0.778, 0.999], ["P", "2i", 0.212, 0.5944, 0.268], ["S", "2i", 0.0917, 0.452, 0.8332], ["S", "2i", 0.1519, 0.9678, 0.8706], ["S", "2i", 0.2611, 0.673, 0.4963], ["S", "2i", 0.321, 0.3382, 0.1718], ["S", "2i", 0.3229, 0.7992, 0.1716]], "relaxed_in": "r²SCAN+rVV10", "starting_structure": "a calculated one from the Open Quantum Materials Database"}, "ground_state": {"method": "r²SCAN+rVV10", "program": "dft", "energy_above_hull_meV_per_atom": 0, "magnetic_order": "none"}, "notes_on_the_results": {"notes": ["Electrons, whose edge lies at the zone-boundary point k = (0, 0, 0.5): 1.11 mₑ along b, 55 at 11° from [10−1] and 78 at 16° from [101], with a harmonic mean of 3.21. Their density-of-states mass, with all bands and valleys, is 6.23 mₑ. At the edge's own wavevector, the next band lies 0.58 eV higher. Among the states within 0.1 eV of the edge, that vertical distance falls to about 0.39 eV."], "on_the_method": {"known_error": "We have no test on bands as narrow as its electrons', whose masses depend strongly on the functional, and whose real carriers often hop as small polarons, while in our tests the holes' masses of nine semiconductors were 13% off HSE06's."}}, "run_times": {"this_property": ["r²SCAN+rVV10 single point with band energies, 5 runs (16 atoms, 24 k-points): from 7 s (bands at 62 k-points) to 45 s (bands at 320 k-points) on 16 vCPUs, summing to 97 s.", "BoltzTraP2, band interpolation and Boltzmann transport (16 atoms, 7 bands, 582 irreducible k-points): 6 s on 4 vCPUs (AMD EPYC).", "Together these used 26 vCPU-minutes."]}}